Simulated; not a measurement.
{"material": "amorphous SiO₂/largely crystalline HfO₂ with an oxide layer of 75% Bi and 25% La", "family": "dipole layers between amorphous silica and largely crystalline hafnia", "design": {"dopant": "La", "codopant": "Bi", "share": 75}, "added_cations_1e14_per_cm2": {"Bi": 5.44, "La": 1.81}, "method": "Learned potentials made this structure. NEP89 quenched the two films, and PET-MAD relaxed them, and then, with every mass set to 25 u, melted the middle of the stack at 5000 K, held it at 3200 K for 4.5 ps, cooled it to 1400 K in 9 ps and then to 100 K, and relaxed it. r²SCAN at 500 eV (PAW, Γ point, dipole correction) then relaxed it for up to 12 steps, towards 0.12 eV/Å. Atoms tagged 0 stayed where the potentials put them, and those tagged 2 moved as one body. The undoped stacks' and crystalline oxides' values were calculated beforehand in the DFT code, with the same PAW files. A threshold shift is the vacuum step of a blank, which is the same stack with a layer of HfO₂, less this stack's.", "check_against_measurements": "This method missed its check: for six elements, differences between mean shifts were 0.32 V off, where 0.25 was allowed and predicting no change gives 0.44. That supports a large change's direction, and not its size. The other quantities are unchecked. No measured shift was compared for Bi.", "limits": "There is no silicon channel, gate metal or fixed charge, and the layer was put at the interface by hand. The potentials have no explicit long-range electrostatics. PET-MAD's energies favour large dipoles more than r²SCAN's do, so it probably exaggerates differences between layers. The slab's free faces can set its gap. The melt's height is fixed by an assumed volume for each oxide, which the added thickness mostly repeats.", "note": "This is one small glass. Its step scatters from glass to glass by 0.6 to 1.2 V, depending on the layer, so only the mean of many is a prediction. A state's shares are as the DFT code divides it among the atoms, and another division would give other shares.", "zero_of_the_shifts": "The blank only adds HfO₂ to HfO₂, which should shift nothing, yet its vacuum step lies 0.26 ± 0.05 V from that of the stack with no layer, for an unknown cause. So the zero of these shifts is unsure by about that much, and those from the blank were mostly more negative than the measured ones.", "threshold_shift_of_all_cells_V": {"mean": -0.705, "standard_error": 0.06, "cells": 126, "mean_from_the_stack_with_no_layer": -0.448}, "r2SCAN": {"vacuum_step_hafnia_less_silica_eV": 0.482, "slab_gap_eV": 3.547, "highest_filled_state_shares": {"O": 0.95, "Si": 0.0, "Hf": 0.04, "Bi": 0.0, "La": 0.0}, "lowest_empty_state_shares": {"O": 0.5, "Si": 0.06, "Hf": 0.04, "Bi": 0.39, "La": 0.01}, "threshold_shift_V": -2.273, "largest_force_left_eV_per_angstrom": 0.108, "dopants": {"Bi": {"effective_coordination_number": 3.92, "oxygen_bond_angstrom": 2.195, "share_of_its_oxygens_on_Si": 0.3, "share_of_its_oxygens_on_Hf": 0.55}, "La": {"effective_coordination_number": 6.64, "oxygen_bond_angstrom": 2.464, "share_of_its_oxygens_on_Si": 0.23, "share_of_its_oxygens_on_Hf": 0.62}}, "Si_O_Si_bridges": 45, "oxygens_on_one_Si": 6, "O_O_bonds": 0}, "structure_from_the_learned_potentials": {"cell_angstrom": [10.5, 10.5, 30.0], "elements": "O O Si O Si O Si O O O O Si O Si O O Si O O O O O O Si O O O O Si O O O Si Si Si O O Si O O Si O Si O O Si Si O O Si O Si Si O Si Si O O O O O O O O O O O Si O O Si Si Hf O O Hf O Hf Hf O O O O O O Hf O Hf O O O O O Hf Hf O Hf Hf O O Hf Hf O O Hf Hf Hf O O Hf O Hf O O O O O O Hf Hf O O O Hf O Hf O O O O O O O O O O O O Hf O O O Hf Hf O O O O O Bi O O Bi O O Bi O Bi La La Bi Bi O O", "tags": "11100011000100101010111111001111011110100100110001010000101110011011010122222211221222221121222212211121121121211122221212121121112111112112112111111111111111111111", "positions_angstrom": [[6.59, 2.553, 10.497], [3.104, 5.818, 10.19], [0.364, 6.272, 11.042], [10.055, 2.446, 9.169], [4.059, 4.326, 6.219], [10.076, 6.903, 8.01], [3.074, 6.573, 11.636], [6.737, 10.286, 14.294], [9.13, 8.247, 6.132], [6.52, 6.773, 7.973], [8.006, 0.011, 6.064], [4.612, 8.953, 10.872], [5.602, 4.932, 6.153], [1.937, 6.441, 5.911], [0.921, 7.397, 9.988], [5.473, 0.71, 6.801], [5.605, 5.393, 13.021], [7.048, 4.171, 8.205], [6.778, 6.461, 12.345], [9.766, 10.467, 7.917], [9.52, 0.44, 10.442], [5.459, 7.948, 9.948], [1.731, 0.59, 10.186], [3.236, 0.955, 9.711], [4.967, 4.289, 9.742], [9.424, 6.536, 11.792], [3.003, 5.303, 5.373], [2.064, 6.485, 7.536], [0.464, 0.792, 11.198], [5.596, 1.472, 12.75], [6.129, 5.324, 14.51], [4.155, 6.099, 12.742], [3.913, 1.186, 6.645], [7.917, 6.378, 11.164], [6.562, 3.979, 9.712], [4.162, 10.143, 9.893], [1.546, 6.273, 12.176], [9.46, 9.825, 6.427], [7.579, 4.963, 10.506], [7.665, 1.368, 8.258], [1.809, 9.397, 6.168], [7.955, 7.605, 10.087], [6.841, 5.403, 7.15], [6.835, 9.361, 8.177], [1.318, 9.542, 15.12], [0.593, 3.305, 10.104], [6.793, 7.977, 9.032], [0.389, 10.054, 5.643], [3.007, 0.001, 5.936], [5.433, 10.48, 13.374], [3.948, 2.685, 5.926], [3.413, 4.501, 9.295], [1.074, 7.456, 8.371], [0.328, 6.162, 5.606], [9.141, 1.09, 8.933], [9.542, 6.713, 6.484], [9.307, 9.888, 14.249], [3.537, 4.511, 7.699], [5.566, 9.432, 12.095], [4.25, 10.443, 17.01], [2.14, 3.478, 9.569], [3.166, 1.264, 8.091], [1.465, 8.93, 7.731], [0.12, 4.833, 10.338], [3.318, 8.152, 11.419], [2.218, 7.992, 5.406], [2.77, 6.464, 18.974], [5.325, 2.492, 11.554], [8.254, 5.712, 6.37], [3.981, 2.026, 10.739], [6.946, 0.243, 7.307], [0.386, 10.408, 14.172], [9.787, 8.826, 24.19], [2.783, 2.328, 22.621], [8.032, 4.732, 24.617], [8.036, 0.918, 23.102], [9.782, 2.331, 22.618], [4.534, 0.918, 23.105], [4.46, 5.185, 19.241], [7.991, 8.894, 20.448], [2.784, 7.576, 22.605], [1.035, 9.97, 24.622], [8.185, 6.379, 20.953], [8.038, 9.975, 24.623], [9.786, 5.049, 22.802], [6.286, 8.827, 24.194], [6.284, 10.303, 22.812], [1.037, 6.164, 23.085], [8.546, 1.332, 16.559], [8.048, 1.219, 20.884], [4.532, 9.974, 24.627], [2.621, 9.166, 18.908], [9.79, 7.577, 22.602], [2.786, 3.582, 24.203], [6.285, 3.585, 24.198], [8.033, 2.289, 24.574], [2.807, 2.602, 20.486], [9.784, 3.583, 24.2], [9.787, 10.303, 22.806], [4.934, 5.644, 17.198], [4.381, 10.443, 19.011], [8.046, 5.155, 19.27], [4.536, 2.287, 24.578], [2.8, 3.973, 18.86], [6.214, 7.949, 20.555], [1.035, 0.917, 23.1], [9.732, 2.542, 20.502], [0.994, 6.407, 20.844], [1.035, 7.528, 24.56], [9.765, 7.84, 20.5], [1.036, 4.726, 24.618], [1.109, 5.168, 19.104], [9.233, 3.739, 15.52], [4.493, 1.206, 20.939], [6.285, 5.05, 22.797], [8.038, 7.534, 24.556], [6.28, 2.329, 22.618], [2.787, 5.047, 22.804], [2.764, 7.822, 20.484], [8.036, 6.167, 23.083], [6.317, 3.919, 18.814], [4.537, 4.731, 24.619], [8.028, 3.707, 20.677], [2.785, 8.825, 24.193], [1.009, 1.209, 21.034], [6.347, 7.326, 17.286], [1.031, 2.284, 24.575], [4.464, 6.453, 20.937], [9.694, 3.882, 18.717], [4.501, 9.019, 20.63], [6.287, 7.58, 22.604], [4.019, 10.258, 14.066], [0.984, 3.706, 20.57], [7.636, 5.642, 17.141], [0.705, 10.449, 12.542], [4.566, 3.716, 20.667], [4.539, 7.533, 24.556], [5.69, 7.99, 15.558], [6.265, 2.466, 20.446], [2.785, 10.301, 22.809], [9.748, 6.521, 18.871], [6.317, 6.448, 19.23], [4.536, 6.166, 23.083], [1.095, 10.39, 19.487], [5.396, 3.937, 12.325], [1.018, 8.966, 20.924], [5.968, 8.882, 18.564], [10.055, 1.262, 18.903], [0.789, 5.426, 16.94], [10.224, 7.667, 16.968], [2.679, 1.207, 19.035], [9.567, 6.77, 14.971], [10.324, 2.503, 16.968], [10.102, 9.135, 18.803], [0.519, 2.428, 11.484], [0.24, 5.073, 14.921], [0.154, 1.467, 14.641], [3.533, 9.049, 15.711], [7.682, 8.086, 14.358], [7.985, 10.386, 18.534], [6.285, 4.19, 16.453], [8.423, 1.426, 14.456], [6.061, 1.168, 18.909], [8.139, 8.314, 16.839]]}, "structure_after_r2SCAN": {"cell_angstrom": [10.5, 10.5, 30.0], "elements": "O O Si O Si O Si O O O O Si O Si O O Si O O O O O O Si O O O O Si O O O Si Si Si O O Si O O Si O Si O O Si Si O O Si O Si Si O Si Si O O O O O O O O O O O Si O O Si Si Hf O O Hf O Hf Hf O O O O O O Hf O Hf O O O O O Hf Hf O Hf Hf O O Hf Hf O O Hf Hf Hf O O Hf O Hf O O O O O O Hf Hf O O O Hf O Hf O O O O O O O O O O O O Hf O O O Hf Hf O O O O O Bi O O Bi O O Bi O Bi La La Bi Bi O O", "tags": "11100011000100101010111111001111011110100100110001010000101110011011010122222211221222221121222212211121121121211122221212121121112111112112112111111111111111111111", "positions_angstrom": [[6.532, 2.529, 10.467], [3.062, 5.816, 10.155], [0.332, 6.268, 11.038], [10.055, 2.446, 9.169], [4.059, 4.326, 6.219], [10.076, 6.903, 8.01], [3.022, 6.567, 11.601], [6.362, 10.34, 14.445], [9.13, 8.247, 6.132], [6.52, 6.773, 7.973], [8.006, 0.011, 6.064], [4.574, 8.94, 10.883], [5.602, 4.932, 6.153], [1.937, 6.441, 5.911], [0.892, 7.399, 9.981], [5.473, 0.71, 6.801], [5.538, 5.367, 12.987], [7.048, 4.171, 8.205], [6.725, 6.42, 12.313], [9.766, 10.467, 7.917], [9.474, 0.446, 10.428], [5.46, 7.974, 9.952], [1.694, 0.567, 10.182], [3.195, 0.945, 9.71], [4.96, 4.325, 9.722], [9.396, 6.502, 11.785], [3.003, 5.303, 5.373], [2.064, 6.485, 7.536], [0.418, 0.791, 11.196], [5.43, 1.426, 12.694], [5.983, 5.301, 14.49], [4.111, 6.082, 12.674], [3.913, 1.186, 6.645], [7.894, 6.351, 11.167], [6.543, 3.972, 9.71], [4.152, 10.161, 9.925], [1.51, 6.263, 12.163], [9.46, 9.825, 6.427], [7.582, 4.925, 10.508], [7.665, 1.368, 8.258], [1.809, 9.397, 6.168], [7.944, 7.577, 10.083], [6.841, 5.403, 7.15], [6.835, 9.361, 8.177], [0.938, 9.572, 15.11], [0.582, 3.309, 10.104], [6.793, 7.977, 9.032], [0.389, 10.054, 5.643], [3.007, 0.001, 5.936], [5.161, 10.483, 13.399], [3.948, 2.685, 5.926], [3.395, 4.494, 9.292], [1.074, 7.456, 8.371], [0.328, 6.162, 5.606], [9.141, 1.09, 8.933], [9.542, 6.713, 6.484], [8.98, 9.877, 14.059], [3.537, 4.511, 7.699], [5.455, 9.377, 12.177], [3.673, 10.384, 16.906], [2.11, 3.482, 9.53], [3.166, 1.264, 8.091], [1.465, 8.93, 7.731], [0.101, 4.833, 10.322], [3.255, 8.141, 11.358], [2.218, 7.992, 5.406], [2.237, 6.351, 18.888], [5.257, 2.479, 11.52], [8.254, 5.712, 6.37], [3.913, 2.074, 10.678], [6.946, 0.243, 7.307], [0.044, 10.415, 14.103], [9.239, 8.728, 24.103], [2.235, 2.231, 22.534], [7.484, 4.635, 24.53], [7.487, 0.821, 23.015], [9.233, 2.233, 22.531], [3.986, 0.821, 23.018], [3.931, 5.082, 19.143], [7.44, 8.785, 20.339], [2.235, 7.479, 22.518], [0.487, 9.873, 24.535], [7.649, 6.286, 20.868], [7.49, 9.877, 24.536], [9.237, 4.951, 22.715], [5.737, 8.73, 24.107], [5.735, 10.206, 22.726], [0.488, 6.066, 22.998], [8.17, 1.223, 16.481], [7.512, 1.111, 20.772], [3.983, 9.876, 24.54], [2.076, 9.049, 18.821], [9.242, 7.479, 22.515], [2.237, 3.484, 24.116], [5.736, 3.487, 24.111], [7.484, 2.191, 24.487], [2.274, 2.495, 20.402], [9.235, 3.485, 24.113], [9.238, 10.205, 22.719], [4.451, 5.536, 17.078], [3.839, 10.336, 18.913], [7.511, 5.053, 19.211], [3.988, 2.189, 24.491], [2.27, 3.859, 18.774], [5.66, 7.84, 20.466], [0.487, 0.82, 23.013], [9.186, 2.428, 20.436], [0.462, 6.31, 20.763], [0.487, 7.43, 24.474], [9.221, 7.747, 20.434], [0.487, 4.629, 24.531], [0.59, 5.057, 19.059], [8.748, 3.624, 15.45], [3.949, 1.11, 20.839], [5.737, 4.952, 22.71], [7.49, 7.437, 24.469], [5.732, 2.232, 22.531], [2.238, 4.949, 22.717], [2.225, 7.716, 20.402], [7.487, 6.07, 22.996], [5.798, 3.801, 18.717], [3.988, 4.633, 24.532], [7.482, 3.605, 20.611], [2.236, 8.728, 24.106], [0.466, 1.11, 20.949], [5.859, 7.215, 17.181], [0.482, 2.186, 24.488], [3.929, 6.357, 20.838], [9.155, 3.758, 18.65], [3.961, 8.928, 20.536], [5.739, 7.482, 22.517], [3.681, 10.293, 13.934], [0.445, 3.602, 20.492], [7.174, 5.525, 17.109], [0.571, 10.43, 12.527], [4.039, 3.622, 20.566], [3.99, 7.436, 24.469], [5.285, 7.927, 15.451], [5.724, 2.353, 20.357], [2.237, 10.204, 22.722], [9.238, 6.407, 18.803], [5.788, 6.335, 19.142], [3.987, 6.068, 22.996], [0.563, 10.277, 19.42], [5.364, 3.915, 12.282], [0.481, 8.867, 20.856], [5.408, 8.76, 18.44], [9.539, 1.16, 18.818], [0.259, 5.283, 16.881], [9.754, 7.542, 16.954], [2.135, 1.102, 18.95], [9.118, 6.691, 14.923], [9.893, 2.429, 16.975], [9.57, 9.026, 18.737], [0.519, 2.424, 11.473], [-0.252, 4.97, 14.862], [-0.209, 1.476, 14.541], [3.102, 9.018, 15.538], [7.309, 8.123, 14.326], [7.453, 10.282, 18.443], [5.848, 4.081, 16.389], [8.077, 1.459, 14.403], [5.523, 1.052, 18.818], [7.673, 8.198, 16.791]]}, "run_times": ["melt and quench of 2 cells with the learned potential PET-MAD, 64 runs (164 atoms): 2,636 to 8,797 s each on 4 vCPUs (AMD EPYC, Intel Xeon).", "r²SCAN relaxation, 127 runs (164 atoms): 116 to 1,249 s each on 16 vCPUs (AMD EPYC, Intel Xeon).", "HSE06 single point, 4 runs (164 atoms): 659 to 1,110 s each on 16 vCPUs (Intel Xeon)."]}